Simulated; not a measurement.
{"formula": "CdThV2O8", "space_group": "I-4m2", "property": "refractive index and optical absorption", "method": {"name": "r²SCAN by independent particles, moved to HSE06's gap, without excitons, local fields, phonons or spin–orbit coupling", "program": "dft", "known_error": "In our tests on 54 crystals with direct gaps over 1.2 eV, it missed the refractive index measured below the gap by 3% on average, while Abbe numbers were about a quarter too high, and absorption near the edge was often only half the measured."}, "notes": ["The onsets share the error of HSE06's gap. In our tests on 35 oxides of early transition metals to which it gave over 4 eV, HSE06's gap was always wider than the measured one, mostly an edge of absorption, by 1.0 eV on average.", "The remaining notes are on the crystal's structure and ground state.", "In our tests on thirteen oxides of pentavalent V, the gap in r²SCAN was from 13% narrower than the measured one to 30% wider, and more often wider."], "values": {"refractive_index_at_long_wavelengths": 2.07, "electronic_permittivity": 4.28, "refractive_index_at_589_nm": 2.13, "refractive_index_at_589_nm_by_polarisation": {"across c": 2.07, "along c": 2.23}, "birefringence_at_long_wavelengths": 0.15, "birefringence_at_589_nm": 0.164, "abbe_number": 26, "onset_of_direct_absorption_at_1_per_μm_eV": 4.77, "onset_above_band_gap_eV": 0.16, "onset_of_direct_absorption_at_10_per_μm_eV": 5.05, "direct_absorption_at_589_nm_per_μm": 0, "efficiency_of_an_ideal_solar_cell_0.5_μm_thick_by_direct_absorption_percent": 0.0}, "structure": {"cell": {"a": 7.204, "c": 6.465}, "sites": [["Cd", "2a", 0, 0, 0], ["Th", "2c", 0, 0.5, 0.25], ["V", "2b", 0, 0, 0.5], ["V", "2d", 0, 0.5, 0.75], ["O", "8i", 0.1859, 0, 0.6632], ["O", "8i", 0.3183, 0, 0.0785]], "relaxed_in": "r²SCAN", "starting_structure": "a calculated one, made by putting other elements into a structure from the Materials Project or the Crystallography Open Database and relaxing it with the learned potential PET-OMat"}, "ground_state": {"method": "r²SCAN", "program": "dft", "energy_above_hull_meV_per_atom": 0, "magnetic_order": "none"}, "notes_on_the_results": {"notes": ["Every transition is moved up by 1.13 eV, which makes the least direct gap 4.61 eV, as in HSE06. That is also its band gap.", "The transition across r²SCAN's least direct gap, at Γ, is forbidden or nearly so: its Kane energy 2|p|²/m is under 0.01 eV. The first transition at that point whose mean Kane energy is 1 eV or more lies 0.89 eV higher.", "Some polarisation reaches 1 per μm at 4.74 eV, and at 4.98 eV all of them do, a spread of 0.24 eV. By axis, it is first reached at 4.74 eV across c and 4.98 eV along c.", "Up to 12 eV, the mean ε₂, smoothed by 0.1 eV, has peaks of 6.4 at 5.5 eV, 5.7 at 7.0 eV, 6.5 at 8.6 eV and 2.8 at 11.1 eV."]}, "run_times": {"this_property": ["HSE06 single point with band energies (12 atoms, 3×3×3 k-mesh, bands at 4 k-points): 14 s on 16 vCPUs (AMD EPYC).", "r²SCAN single point with independent-particle optics (12 atoms, 5×5×5 k-mesh, 112 bands, k·p interpolation between the k-points): 78 s on 4 vCPUs (Intel Xeon).", "r²SCAN single point with independent-particle optics (12 atoms, 5×5×5 k-mesh, 1 k-point for the optics, 42 empty bands): 11 s on 4 vCPUs (AMD EPYC).", "Together these used 9.7 vCPU-minutes."]}}